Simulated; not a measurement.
{"formula": "AuInS2", "space_group": "P2/c", "property": "relaxed structure and formation energy", "method": {"name": "r²SCAN", "program": "our DFT code", "known_error": "On compounds other than oxides and halides in our tests, it missed measured formation enthalpies by 0.06 eV per atom and volumes by 1.6% on average. Its competing phases and elements may have used any of our builds. Put on one zero, their energies agreed within 0.13 meV per atom in nine of ten, but about one magnetic run in fifty ended in another state."}, "notes": ["A learned potential took the relaxation's first steps, and DFT finished it. No distortion of lower symmetry was looked for, except any that an order of spins or orbitals brings, so the crystal may be unstable against one.", "The values with spin–orbit coupling rest on a further run, with no atom moved. All the others leave it out. In our tests on six compounds, our DFT code and VASP differed by 0.01 eV per atom on average in the coupling's effect on the formation energy.", "The hull is built from a list of measured and predicted phases of these elements, in the same method. Most of those were relaxed by a learned potential and then loosely by DFT, which in a few left the potential's cell as it was.", "In our tests the cohesive energies of 22 transition metals missed by 0.4 eV per atom on average, and a compound carries its elements' errors in proportion.", "The formation energy is relative to fcc Au, tetragonal In and orthorhombic S₈.", "With spin–orbit coupling a gap in r²SCAN is usually too narrow, so it needn't be nearer the real one than the gap without."], "structure": {"cell": {"a": 6.984, "b": 3.929, "c": 6.62, "beta": 95.18}, "sites": [["Au", "2a", 0, 0, 0], ["In", "2f", 0.5, 0.2135, 0.25], ["S", "4g", 0.2978, 0.2569, 0.5556]], "relaxed_in": "r²SCAN", "before_relaxation": {"source": "a calculated one from the Alexandria database", "space_group": "P2/c", "cell": {"a": 6.997, "b": 4.019, "c": 6.674, "beta": 94.47}, "sites": [["Au", "2a", 0, 0, 0], ["In", "2f", 0.5, 0.199, 0.25], ["S", "4g", 0.2974, 0.2602, 0.5546]]}}, "values": {"formation_energy_eV_per_atom": -0.504, "energy_above_hull_meV_per_atom": 30, "cohesive_energy_eV_per_atom": 3.44, "band_gap_eV": 1.0, "gap_is_direct": false, "least_direct_gap_eV": 1.35, "density_g_per_cm3": 6.9, "volume_Å3_per_atom": 22.62, "magnetic_order": "none", "formation_energy_with_spin_orbit_eV_per_atom": -0.492, "band_gap_with_spin_orbit_eV": 0.9, "least_direct_gap_with_spin_orbit_eV": 1.25, "dimensions_of_bonding": 3, "is_polar": false, "nearest_neighbours_Å": {"Au–S": 2.31, "In–S": 2.58}, "neighbours": {"Au": "2 S at 2.31 Å (180° apart)", "In": "6 S (2 at 2.58, 2 at 2.60 and 2 at 2.77 Å) [InS₆ octahedron, angles 82 to 97°]", "S": "1 Au at 2.31 Å and 3 In (1 at 2.58, 1 at 2.60 and 1 at 2.77 Å)"}, "shortest_distances_of_other_pairs_Å": {"Au–Au": 3.31, "In–In": 3.71, "Au–In": 3.82}, "lowest_mixture_of_other_formulas": [{"formula": "In2S3", "space_group": "I4_1/amd", "share_of_atoms": 0.625, "formation_energy_eV_per_atom": -0.767, "structure_is_from": "the Materials Project"}, {"formula": "Au2S", "space_group": "Pn-3m", "share_of_atoms": 0.375, "formation_energy_eV_per_atom": -0.112, "structure_is_from": "the Materials Project"}], "energy_above_that_mixture_meV_per_atom": 17}, "notes_on_the_results": {"notes": ["Through its 6 S, In shares edges with 6 In. That count leaves out Au.", "The crystal lies 30 meV per atom above another structure of this formula, one from OQMD in space group R-3m. That structure has a formation energy of −0.534 eV per atom and 23.8 Å³ per atom, and is listed with 4 atoms in its primitive cell. On its own mesh of k-points, that structure's gap is 1.3 eV in r²SCAN.", "No moments survive from a start with parallel spins.", "The band gap is indirect, from the zone-boundary point k = (0, 0.5, 0) to a point near k = (0, 0.03, 0). The least direct gap lies at a point near k = (0, 0.03, 0). Here k is in the reciprocal axes of the conventional cell.", "At its size, the gap in r²SCAN is typically 20 to 40% too narrow, by our tests, and can be under half the real one."]}, "run_times": {"relaxation_and_ground_state": ["The learned potential PET-MAD, first guess at the structure, which DFT may not use (8 atoms): 15 s on 4 vCPUs (AMD EPYC).", "Our DFT code, r²SCAN single point, 3 runs (8 atoms): from 6 s (36 k-points) to 19 s (216 k-points) on 4 vCPUs (Intel Xeon), summing to 39 s.", "Our DFT code, r²SCAN relaxation (8 atoms, 54 k-points, 5 steps): 13 s on 4 vCPUs (Intel Xeon).", "Our DFT code, r²SCAN single point with band energies, 4 runs (8 atoms, 54 k-points): from 10 s (bands at 9 k-points) to 25 s (bands at 124 k-points) on 4 vCPUs (Intel Xeon), summing to 57 s.", "Our DFT code, r²SCAN+SOC single point with band energies, 2 runs (8 atoms, 36 k-points): 5 s (with a search for the band edges over many further k-points) and 8 s (bands at 14 k-points) on 16 vCPUs.", "Together these used 12 vCPU-minutes."]}}